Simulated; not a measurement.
{"formula": "ScIr2Si2", "space_group": "P4/nmm", "property": "Mössbauer parameters", "of": {"nucleus": "193Ir"}, "method": {"name": "r²SCAN", "program": "dft", "known_error": "These runs use's own PAW data, which differ from the ground state's."}, "notes": ["Spin–orbit coupling is left out, which can move the gradients at and beside Ir. In our tests it moved some heavy elements' by next to nothing, and Bi's in Bi₂Se₃ by over half."], "caution": "Some of these results are doubtful; see the notes after them.", "structure": {"origin_choice": 2, "cell": {"a": 4.019, "c": 9.784}, "sites": [["Sc", "2c", 0.25, 0.25, 0.2515], ["Ir", "2a", 0.75, 0.25, 0], ["Ir", "2c", 0.25, 0.25, 0.6323], ["Si", "2b", 0.75, 0.25, 0.5], ["Si", "2c", 0.25, 0.25, 0.8683]], "relaxed_in": "r²SCAN", "starting_structure": "a calculated one from the Alexandria database"}, "values": {"sites": {"Ir1": {"isomer_shift_mm_per_s": 0.1, "quadrupole_splitting_mm_per_s": 2.89, "Vzz_1e21_V_per_m2": 18.7, "asymmetry": 0, "Vzz_axis": "along c"}, "Ir2": {"isomer_shift_mm_per_s": 1.55, "quadrupole_splitting_mm_per_s": -0.44, "Vzz_1e21_V_per_m2": -2.87, "asymmetry": 0, "Vzz_axis": "along c (towards a neighbouring Si)"}}, "mean_isomer_shift_mm_per_s": 0.82}, "ground_state": {"method": "r²SCAN", "program": "dft", "energy_above_hull_meV_per_atom": 26, "magnetic_order": "none"}, "notes_on_the_results": {"notes": ["The parameters are for atoms at rest. Velocities are for the γ ray of 73 keV. The splitting has the sign of eQVzz, for the ground level's tabulated quadrupole moment Q of +751 mb (Stone, IAEA, INDC(NDS)-0833, 2021). A site's number counts its element's sites in the structure's order.", "At Ir2, a coarser mesh of k-points changes the quadrupole splitting by 0.07 mm/s.", "By Löwdin's projections in the DFT code, Ir1's d orbitals hold 8.14 electrons, and dxy + dx²−y² − (dxz + dyz)/2 − dz² is −0.18, with z along the axis of Vzz; Ir2's d orbitals hold 8.20 electrons, and dxy + dx²−y² − (dxz + dyz)/2 − dz² is 0.00, with z along the axis of Vzz. These counts move charge from anions to cations, so they compare only between sites with like neighbours, and to about 0.03 electron. A positive imbalance makes Vzz more positive, but uneven p orbitals, which aren't counted, often outweigh it.", "The isomer shift is against Ir metal, from the density at the nucleus by a straight line that is fitted to the measured shifts of 7 sites. So few sites make the known error itself unsure, and five of them are complex ions, which we calculated in salts of our own choice.", "The remaining notes are on the crystal's structure and ground state.", "The crystal lies 26 meV per atom above another structure of this formula, one built by analogy with a form of YIr₂Si₂, in space group I4/mmm."]}, "run_times": {"this_property": ["r²SCAN single point with electric field gradients (10 atoms, 2,400 k-points): 35 s on 4 vCPUs (Intel Xeon).", "r²SCAN single point with electric field gradients on a coarser k-mesh as a check (10 atoms, 1,152 k-points): 34 s on 4 vCPUs (Intel Xeon).", "r²SCAN single point (10 atoms, 576 k-points): 20 s on 4 vCPUs (Intel Xeon).", "Together these used 5.9 vCPU-minutes."]}}